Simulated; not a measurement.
{"formula": "InAsO4", "space_group": "I4_1/amd", "property": "spin–orbit splittings at the band edges", "method": {"name": "r²SCAN with spin–orbit coupling", "program": "dft", "known_error": "In our tests on 11 semiconductors with no atom heavier than tellurium, r²SCAN's split-off energies were typically 5% under the measured ones (in Carrier and Wei, arXiv:cond-mat/0403409), while its gaps are usually too narrow, and its spin splittings have had only one test against measurement (Sakano et al., arXiv:1205.3005)."}, "notes": ["The bands, and so the gap, were made self-consistent with spin–orbit coupling, with no atom moved.", "The crystal has an inversion, which with time reversal keeps every level twofold, so no band's spins are split.", "Coordinates of k are in the reciprocal axes of the conventional cell.", "The remaining notes are on the crystal's structure and ground state.", "The gap in r²SCAN is typically 20 to 30% too narrow, by our tests."], "structure": {"origin_choice": 2, "cell": {"a": 6.836, "c": 6.202}, "sites": [["In", "4a", 0, 0.75, 0.125], ["As", "4b", 0, 0.25, 0.375], ["O", "16h", 0, 0.0659, 0.1934]], "relaxed_in": "r²SCAN", "starting_structure": "a calculated one from the Alexandria database"}, "values": {"r²SCAN_gap_without_the_coupling_eV": 2.69, "r²SCAN_gap_with_the_coupling_eV": 2.69, "valence_top_at": "near k = (0, 0, 0.17)", "conduction_bottom_at": "Γ", "valence_spin_splitting_meV": 0, "valence_spin_splitting_coefficient_α_eV_Å": 0, "conduction_spin_splitting_meV": 0, "conduction_spin_splitting_coefficient_α_eV_Å": 0}, "ground_state": {"method": "r²SCAN", "program": "dft", "energy_above_hull_meV_per_atom": 36, "magnetic_order": "none"}, "notes_on_the_results": {"notes": ["Without the coupling, neither edge is a threefold level that lies clear of the other bands, so no split-off energy is given.", "The remaining notes are on the crystal's structure and ground state.", "The crystal lies 36 meV per atom above another structure of this formula, one from our own calculations in space group Pbcn."]}, "run_times": {"this_property": ["r²SCAN+SOC single point with band energies (12 atoms, 4×4×4 k-mesh, with a search for the band edges over many further k-points): 9 s on 16 vCPUs (Intel Xeon)."]}}